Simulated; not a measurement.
{"formula": "CuGaS2", "space_group": "I-42d", "property": "the band gap as a Kohn–Sham gap plus an explicit derivative discontinuity", "method": {"name": "the GLLB-SC potential, starting from the crystal as relaxed in r²SCAN", "program": "GPAW 26.7.0", "run_in": "GLLB-SC", "in_general": "Kuisma and colleagues' potential (2010) models exact exchange, and jumps when an electron is added. It runs self-consistently on the ground state's structure, in any antiferromagnetic order, without spin–orbit coupling. Against measured gaps (Tran and Blaha's list, 2017), at measured cells, ours err by 0.35 eV without bias for 29 common s–p semiconductors. They average 0.8 eV too high for 19 wide-gap insulators, and 0.9 too low for four copper(I) compounds. GPAW gives the levels and the discontinuity, and our own scripts find the band edges. Any check in JDFTx uses pseudopotentials from an atomic solver of our own, since it can't read GPAW's files."}, "values": {"band_gap_in_GLLB-SC_in_eV": 2.18, "excess_of_the_least_direct_gap_over_the_band_gap_in_GLLB-SC_in_eV": 0}, "structure": {"cell": {"a": 5.319, "c": 10.513}, "sites": [["Cu", "4a", 0, 0, 0], ["Ga", "4b", 0, 0, 0.5], ["S", "8d", 0.2501, 0.25, 0.125]], "relaxed_in": "r²SCAN", "starting_structure": "a measured one from the Crystallography Open Database"}, "notes_on_the_results": {"notes": ["Band gap in GLLB-SC, by GPAW, on the structure that r²SCAN gave: 2.18 eV, direct, at Γ.", "The Kohn–Sham levels lie 1.58 eV apart, and the derivative discontinuity raises the empty ones by 0.60 eV.", "Band gap in r²SCAN itself, by our DFT code in the ground state: 1.25 eV, direct, at Γ."]}, "run_times": {"this_calculation": ["GPAW, GLLB-SC ground state and band-edge search (8 atoms, 75 k-points): 96 s on 16 vCPUs (AMD EPYC)."]}}